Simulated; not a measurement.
{"formula": "BaBiMgF7", "space_group": "P2_1/c", "property": "refractive index and optical absorption", "method": {"name": "r²SCAN by independent particles, moved to HSE06's gap, without excitons, local fields, phonons or spin–orbit coupling", "program": "dft", "known_error": "In our tests on 54 crystals with direct gaps over 1.2 eV, it missed the refractive index measured below the gap by 3% on average, while Abbe numbers were about a quarter too high, and absorption near the edge was often only half the measured."}, "notes": ["If p, d or f levels of Bi form a band edge, spin–orbit coupling mixes them, which can brighten a weak or forbidden transition, though not one that parity forbids, and can shrink the spread between polarisations.", "The onsets share the error of HSE06's gap. In our tests on 56 compounds of Tl, Pb or Bi, HSE06 without spin–orbit coupling missed the measured gap by 0.5 eV on average, and was usually too wide.", "Coordinates of k are in the reciprocal axes of the conventional cell.", "The remaining notes are on the crystal's structure and ground state.", "Without spin–orbit coupling, the gap in r²SCAN of a compound of Pb, Bi or Po can be far wider than the real one, as it is in PbTe and Bi₂Te₃.", "With spin–orbit coupling a gap in r²SCAN is usually too narrow, so it needn't be nearer the real one than the gap without."], "caution": "Some of these results are doubtful; see the notes after them.", "structure": {"cell": {"a": 5.595, "b": 10.859, "c": 9.663, "beta": 93.56}, "sites": [["Ba", "4e", 0.247, 0.155, 0.0262], ["Bi", "4e", 0.2745, 0.5785, 0.1382], ["Mg", "4e", 0.2067, 0.6483, 0.7937], ["F", "4e", 0.0037, 0.7096, 0.2268], ["F", "4e", 0.077, 0.1128, 0.5914], ["F", "4e", 0.0922, 0.551, 0.6383], ["F", "4e", 0.3178, 0.7292, 0.9707], ["F", "4e", 0.3535, 0.0016, 0.3845], ["F", "4e", 0.3948, 0.5198, 0.35], ["F", "4e", 0.478, 0.7492, 0.2254]], "relaxed_in": "r²SCAN", "starting_structure": "a calculated one from the Alexandria database"}, "values": {"refractive_index_at_long_wavelengths": 1.61, "electronic_permittivity": 2.59, "refractive_index_at_589_nm": 1.63, "refractive_index_at_589_nm_by_polarisation": {"at 16° from a": 1.61, "at 20° from c": 1.63, "along b": 1.64}, "birefringence_at_long_wavelengths": 0.021, "birefringence_at_589_nm": 0.022, "abbe_number": 54, "onset_of_direct_absorption_at_1_per_μm_eV": 6.94, "onset_above_band_gap_eV": 0.07, "onset_of_direct_absorption_at_10_per_μm_eV": 7.03, "direct_absorption_at_589_nm_per_μm": 0, "efficiency_of_an_ideal_solar_cell_0.5_μm_thick_by_direct_absorption_percent": 0.0}, "ground_state": {"method": "r²SCAN", "program": "dft", "energy_above_hull_meV_per_atom": 43, "magnetic_order": "none"}, "notes_on_the_results": {"notes": ["Every transition is moved up by 0.95 eV, which makes the least direct gap 6.94 eV, as in HSE06. The band gap in HSE06 is 6.86 eV, and without phonons nothing is absorbed between the two.", "The transition across r²SCAN's least direct gap, at a point near k = (0.5, 0.22, 0), is weak: its Kane energy 2|p|²/m is 0.68 eV, as a mean over polarisations. That is summed over the 2 transitions within about 0.03 eV of the lowest. The first transition at that point whose mean Kane energy is 1 eV or more lies 0.16 eV higher. But absorption is strong just above that gap, so the transition across the least direct gap doesn't describe the edge.", "Some polarisation reaches 1 per μm at 6.94 eV, and at 7.03 eV all of them do, a spread of 0.09 eV. The first polarisation lies at 28° from a and the last along b, 90° apart.", "Up to 14 eV, the mean ε₂, smoothed by 0.1 eV, has peaks of 2.4 at 7.3 eV, 3.0 at 8.5 eV, 2.4 at 9.4 eV and 1.9 at 12.5 eV.", "Spin–orbit coupling, which is left out, narrows the least direct gap by 1.02 eV, and may move the onsets by as much.", "The remaining notes are on the crystal's structure and ground state.", "The ground state's band edges weren't searched for again with spin–orbit coupling, so its gap with that may be too wide."]}, "run_times": {"this_property": ["HSE06 single point with band energies (40 atoms, 12 k-points, bands at 7 k-points): 48 s on 16 vCPUs (AMD EPYC).", "r²SCAN single point with independent-particle optics (40 atoms, 36 k-points, 18-point k-mesh for the optics, 320 bands, k·p interpolation between the k-points): 57 s on 16 vCPUs (AMD EPYC).", "r²SCAN single point with independent-particle optics (40 atoms, 36 k-points, 1 k-point for the optics, 104 empty bands): 27 s on 16 vCPUs (AMD EPYC).", "Together these used 35 vCPU-minutes."]}}